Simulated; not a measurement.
{"formula": "K3Cu(CN)4", "space_group": "R3c", "property": "band gap under pressure", "method": {"name": "r²SCAN, from cells of slightly less and more volume with the shape and atoms relaxed, at 0 K", "program": "dft", "known_error": "In our tests of r²SCAN on nine mostly stiff crystals without moments, the gap's dE/d ln V was on average 1.0 eV from the measured one and its dE/dP 7 meV per GPa, though a soft crystal's error per GPa can be many times that."}, "notes": ["The remaining notes are on the crystal's structure and ground state.", "The gap in r²SCAN is typically 20 to 30% too narrow, by our tests."], "structure": {"cell": {"a": 9.64, "c": 17.042}, "sites": [["K", "18b", 0.044, 0.4275, 0], ["Cu", "6a", 0, 0, 0.0567], ["C", "6a", 0, 0, 0.1712], ["C", "18b", 0.0171, 0.1971, 0.5198], ["N", "6a", 0, 0, 0.2399], ["N", "18b", 0.0107, 0.3803, 0.1684]], "relaxed_in": "r²SCAN", "starting_structure": "a calculated one from the Materials Project"}, "values": {"gap_slope_with_pressure_meV_per_GPa": -60.8, "gap_slope_with_log_volume_eV": 1.1, "least_direct_gap_slope_with_log_volume_eV": 1.29, "hydrostatic_bulk_modulus_GPa": 18.1}, "ground_state": {"method": "r²SCAN", "program": "dft", "energy_above_hull_meV_per_atom": 44, "band_gap_eV": 4.4, "magnetic_order": "none"}, "notes_on_the_results": {"notes": ["With 2% less and more volume (steps of 0.02 in ln V), and the shape and atoms relaxed, the pressure changes by +0.38 and −0.34 GPa, which is a bulk modulus of 18.1 GPa. Each 1% of volume changes a by 0.44% and c by 0.13%.", "The r²SCAN gap changes by −22 meV when squeezed and by +22 meV when stretched, so dE/d ln V is 1.10 eV and dE/dP is −60.8 meV per GPa.", "The least direct gap changes by −26 meV when squeezed and by +26 meV when stretched, so its dE/d ln V is 1.29 eV and its dE/dP is −71.4 meV per GPa."]}, "run_times": {"this_property": ["r²SCAN relaxation in a fixed cell, 5 runs (24 atoms, 80 k-points): from 15 s (2 steps) to 31 s (5 steps) on 16 vCPUs (AMD EPYC), summing to 1.9 min.", "r²SCAN single point with band energies, 3 runs (24 atoms, 3×3×3 k-mesh, bands at 25 k-points): 11 to 15 s each on 16 vCPUs (AMD EPYC), summing to 39 s.", "Together these used 40 vCPU-minutes."]}}